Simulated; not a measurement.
{"formula": "Ce3Cr2N6", "space_group": "I4/mmm", "property": "magnetic ground state among collinear orders", "method": {"name": "r²SCAN", "program": "dft", "known_error": "On metals of V to Ni other than oxides and halides in our tests, it told rightly whether a magnet has a net moment or is an antiferromagnet in 82 of 96, made strong magnets' net moments 14% too large on average, and gave moments to 13 of 22 that have no magnetic order. Its competing phases and elements may have used any of our builds. Put on one zero, their energies agreed within 0.13 meV per atom in nine of ten, but about one magnetic run in fifty ended in another state."}, "notes": ["The moments are spins alone, and a site's is that within a sphere whose radius is about 0.4 of its atom's shortest bond.", "A label such as Ce2 counts that element's sites, in the structure's order.", "r²SCAN leaves the 4f electron of trivalent Ce at the Fermi level, which can make an insulator a metal. A partly filled 4f shell has several states in r²SCAN, and a calculation can end in one that is up to 0.1 eV per atom above the lowest.", "Plain r²SCAN's moments in the antiferromagnetic metals that we tested were about right where the measured ones are large, but 1 to 2 μB too high where those are about 2 μB or less. Plain r²SCAN also gives moments, small or large, to many metals that have no magnetic order."], "caution": "Some of these results are doubtful; see the notes after them.", "structure": {"cell": {"a": 3.822, "c": 18.863}, "sites": [["Ce", "2a", 0, 0, 0], ["Ce", "4e", 0, 0, 0.1794], ["Cr", "4e", 0, 0, 0.4006], ["N", "4e", 0, 0, 0.2994], ["N", "8g", 0, 0.5, 0.0849]], "relaxed_in": "r²SCAN", "starting_structure": "a calculated one, made by putting other elements into a structure from the Materials Project or the Crystallography Open Database and relaxing it with the learned potential PET-OMat"}, "values": {"magnetic_order": "antiferromagnetic", "kind_of_order_is_decided_in_this_method": true, "net_moment_μB_per_formula_unit": 0.0, "site_moments_μB": {"Ce2": [0.11, -0.11], "Cr": [1.63, -1.63], "N1": [0.03, -0.03], "N2": [0.09, -0.09, 0.0]}, "list_of_orders": [{"order": "parallel spins (0.5 μB on Ce)", "energy_meV_per_magnetic_atom": 0}, {"order": "spins opposed in none of the Cr–Cr pairs at 3.83 Å, none at 3.85 Å and all at 6.24 Å (0.3 μB on Ce)", "energy_meV_per_magnetic_atom": 2.0}, {"order": "the ground state's order (spins opposed in half of the Cr–Cr pairs at 3.83 Å, all at 3.85 Å and half at 6.24 Å)", "energy_meV_per_magnetic_atom": 15.8}, {"order": "spins opposed in half of the Cr–Cr pairs at 3.83 Å, none at 3.85 Å and half at 6.24 Å", "energy_meV_per_magnetic_atom": 18.6}, {"order": "spins opposed in all of the Cr–Cr pairs at 3.83 Å, none at 3.85 Å and half at 6.24 Å", "energy_meV_per_magnetic_atom": 23}]}, "ground_state": {"method": "r²SCAN", "program": "dft", "energy_above_hull_meV_per_atom": 0}, "notes_on_the_results": {"notes": ["By their coarse meshes of k-points, the list's energies can be several meV off.", "Spins are opposed in all of the Cr–Cr pairs at 3.75 Å and in half at 3.82 Å. The pairs that N bridges at over 140° are Cr–N–Cr at 3.82 Å (164°), half opposed.", "This is the lowest state found from 31 collinear starts. The list's distances and energies, per Cr, are from rougher runs with fewer k-points, on the structure relaxed from parallel spins. With the two compared states relaxed and with the full k-points, this state lies 5.1 meV per Cr below parallel spins. The list leaves out further states, from +25 up.", "In its magnetic order, a distortion strains the crystal by up to 1.0% and shifts atoms by up to 0.04 Å, which is averaged out in the structure that is given."]}}